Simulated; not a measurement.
{"formula": "Mg3Ta6O11", "space_group": "P-3m1", "property": "surface energy and band edges", "of": {"face": "(0 1 -1 1)", "terminations": ["half a plane of Mg, with Ta at 0.93 Å beneath it as cut", "half a plane of Mg, with Ta4O5 at 1.03 Å beneath it as cut"]}, "method": {"name": "r²SCAN on a slab, with HSE06 for the band edges that are marked so", "program": "dft", "known_error": "In our tests on ten faces, ionisation energies were on average 0.4 eV off in HSE06 and 0.8 in r²SCAN, and up to 1.1 and 1.7 too low (MgO), and seven faces' affinities 0.3 and 0.4 eV off on average, and up to 0.9 and 1.2; the surface energy is untested."}, "notes": ["Those differ slightly, which adds to the error of any difference between the runs, and can by itself fail a check.", "The band edges given are the crystal's own.", "The surface stress is rough: in our test on one face of a metal, it went from 0.8 to 1.9 N/m with the mesh and the thickness.", "The cut leaves half of one plane on each side, and a face that ends in a whole plane can have very different values.", "The cut breaks 9.1 Ta–O (2.08 to 2.22 Å), 7.3 Ta–Ta (2.78 Å) and 5.4 Mg–O (1.98 to 2.08 Å) bonds per nm², for the two new faces together.", "The slab's two sides differ, so its energy and stress are their means, and any pair of numbers is in the order of the terminations.", "The slab is bare and stoichiometric. A learned potential (PET-OMat) chose its cut and starting positions, from which r²SCAN relaxed it, with its middle held. A reconstruction may have been missed.", "The remaining notes are on the crystal's structure and ground state.", "With spin–orbit coupling a gap in r²SCAN is usually too narrow, so it needn't be nearer the real one than the gap without."], "caution": "Some of these results are doubtful; see the notes after them.", "values": {"mean_surface_energy_J_per_m2": 1.86, "ionisation_energy_eV": [2.59, 4.03], "electron_affinity_eV": [1.92, 3.36], "ionisation_energy_hse06_eV": [2.96, 4.58], "electron_affinity_hse06_eV": [1.61, 3.23], "work_function_eV": [1.98, 3.42], "mean_tensile_surface_stress_averaged_over_directions_N_per_m": 1.2, "outer_atoms_move_out_from_slab_middle_A": [{"Mg": -1.0}, {"Mg": -0.04}]}, "structure": {"cell": {"a": 6.043, "c": 7.466}, "sites": [["Mg", "1a", 0, 0, 0], ["Mg", "2d", "1/3", "2/3", 0.0744], ["Ta", "6i", 0.1532, 0.8468, 0.6519], ["O", "2d", "1/3", "2/3", 0.8091], ["O", "3f", 0.5, 0, 0.5], ["O", "6i", 0.1563, 0.8437, 0.1725]], "relaxed_in": "r²SCAN", "starting_structure": "a guess, made by putting other elements into another crystal's structure, and relaxing or resizing it with learned potentials", "slab": {"atoms": 200, "thickness_A": 21.4, "surface_cell": {"a": 9.61, "b": 12.09, "gamma": 71.7}}}, "ground_state": {"method": "r²SCAN", "program": "dft", "energy_above_hull_meV_per_atom": 6, "magnetic_order": "none"}, "notes_on_the_results": {"notes": ["Relaxing forms new Mg–O bonds of 2.11 Å in place of severed ones.", "It moves Mg atoms by up to 1.7 Å, so the values are of a face that has rearranged, and may no longer end as it was cut.", "The slab has no gap, because its faces have states of their own or charge passes between them. Moments or a larger reconstruction could open a gap and lower the energy.", "HSE06 was run on a mesh that is coarse for a slab with no gap, so its band edges are less sure.", "The values leave out spin–orbit coupling, which takes the crystal's gap from 0.67 to 0.51 eV, and can move both band edges.", "Another cut of this face gives 1.82 J/m², as the mean of its two sides.", "The remaining notes are on the crystal's structure and ground state.", "At its size, the gap in r²SCAN is typically 20 to 40% too narrow, by our tests, and can be under half the real one."]}, "run_times": {"this_property": ["The learned potential PET-OMat, first guess at the structure, which DFT may not use (20 atoms): 11 s on 4 vCPUs (AMD EPYC).", "The learned potential PET-OMat, screening and relaxations of candidate slabs, 3 runs (at most 128 atoms): from 2.1 min (1 face) to 11 min (13 faces) on 16 vCPUs (AMD EPYC), summing to 16 min.", "r²SCAN single point, 24 runs: from 15 s (20 atoms, 9×9×9 k-mesh) to 24 min (200 atoms, 30 k-points, cell with vacuum) on 16 vCPUs (AMD EPYC), summing to 1.7 h.", "r²SCAN single point, 5 runs: from 18 s (20 atoms, 5×5×5 k-mesh) to 75 s (40 atoms, 9 k-points, cell with vacuum) on 4 vCPUs (AMD EPYC), summing to 3.8 min.", "r²SCAN relaxation in a fixed cell, 11 runs (cell with vacuum): from 25 s (40 atoms, 16 k-points, 6 steps) to 23 min (200 atoms, 12 k-points, 8 steps) on 16 vCPUs (AMD EPYC), summing to 51 min.", "HSE06 single point with band energies (20 atoms, 100 k-points, bands at 2 k-points): 60 s on 16 vCPUs (AMD EPYC).", "r²SCAN single point with band energies (20 atoms, 100 k-points, bands at 1 k-point): 15 s on 4 vCPUs (AMD EPYC).", "r²SCAN single point with band energies (60 atoms, 20 k-points, bands at 16 k-points, cell with vacuum): 73 s on 16 vCPUs (AMD EPYC).", "HSE06 single point, 3 runs (cell with vacuum): from 6.7 min (40 atoms, 16 k-points) to 7.0 h (60 atoms, 16 k-points) on 16 vCPUs (AMD EPYC), summing to 7.3 h.", "HSE06 single point, 2 runs (cell with vacuum): 67 min (80 atoms, 8 k-points) and 2.8 h (120 atoms, 6 k-points) on 32 vCPUs.", "r²SCAN relaxation in a fixed cell, 3 runs (cell with vacuum): from 9.8 min (60 atoms, 36 k-points, 5 steps) to 49 min (100 atoms, 36 k-points, 7 steps) on 16 vCPUs (AMD EPYC), summing to 73 min.", "r²SCAN single point, 3 runs (cell with vacuum): from 70 s (60 atoms, 16 k-points) to 18 min (100 atoms, 81 k-points) on 16 vCPUs (AMD EPYC), summing to 24 min.", "Together these used 313 vCPU-hours.", "These runs were for 6 cuts of its faces together."]}}